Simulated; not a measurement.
{"formula": "Y5Mg4In", "space_group": "P4/mmm", "property": "plasma frequency and Fermi velocity", "method": {"name": "r²SCAN", "program": "The DFT code and BoltzTraP2 26.3.1", "known_error": "In our tests on 28 metals, its plasma frequencies missed the measured ones by 13% in the median and were mostly too high, most of all in the magnets Fe and FeSn, at 1.7 and 2.6 times the measured."}, "notes": ["BoltzTraP2 interpolated the bands from 1296 irreducible k-points. The sums over the Fermi surface are at 300 K, without spin–orbit coupling. The plasma frequency is Drude's, unscreened. All electrons are taken to have one mean free path λ, which isn't calculated. Correlations that make electrons heavier are left out.", "These are the figures of the magnetic order that is given, and can change much with that order."], "caution": "The crystal's structure or ground state is in some doubt; see the notes after the results.", "values": {"plasma_frequency_eV": 2.88, "rms_fermi_velocity_1e5_m_per_s": 3.17, "resistivity_times_mean_free_path_1e-16_ohm_m2": 21.0, "lowest_plasma_frequency_eV": 2.08, "highest_plasma_frequency_eV": 3.2, "resistivity_times_mean_free_path_along_best_axis_1e-16_ohm_m2": 17.0, "resistivity_times_mean_free_path_along_worst_axis_1e-16_ohm_m2": 40.0, "spin_polarisation_of_current_percent": 2}, "structure": {"cell": {"a": 3.804, "c": 18.95}, "sites": [["Y", "1a", 0, 0, 0], ["Y", "2g", 0, 0, 0.202], ["Y", "2g", 0, 0, 0.4018], ["Mg", "2h", 0.5, 0.5, 0.1011], ["Mg", "2h", 0.5, 0.5, 0.3008], ["In", "1d", 0.5, 0.5, 0.5]], "relaxed_in": "r²SCAN", "starting_structure": "a calculated one from the Alexandria database"}, "ground_state": {"method": "r²SCAN", "program": "dft", "energy_above_hull_meV_per_atom": 12, "magnetic_order": "ferrimagnetic", "kind_of_order_is_decided_in_this_method": false}, "notes_on_the_results": {"notes": ["The plasma frequency is 3.20 eV in the ab plane and 2.08 along c, with a root mean square of 2.88.", "The resistivity times λ is 17.0 × 10⁻¹⁶ Ω m² in the ab plane and 40.0 along c, with a harmonic mean of 21.0.", "The mean plasma frequency is 2.05 eV for the majority spin and 2.02 eV for the minority spin, which add in squares. In these sums the two spins have 0.43 and 0.43 states per eV and atom, with root-mean-square velocities of 3.21 and 3.14 × 10⁵ m/s. With one relaxation time, the current's spin polarisation is 2%, in favour of the majority spin.", "The remaining notes are on the crystal's structure and ground state.", "The magnetic order is undecided, since the lowest states are too close to rank with confidence. DFT often gives a metal weak moments that the real one lacks, so this one's may not be real."]}, "run_times": {"this_property": ["r²SCAN single point with band energies, 10 runs (10 atoms, 324 k-points, spin-polarised): from 23 s (bands at 44 k-points) to 40 s (bands at 320 k-points) on 16 vCPUs (AMD EPYC), summing to 5.4 min.", "BoltzTraP2, band interpolation and Boltzmann transport, 5 runs (10 atoms, 20 bands): from 6 s (44 irreducible k-points) to 25 s (1,296 irreducible k-points) on 4 vCPUs (AMD EPYC), summing to 54 s.", "Together these used 91 vCPU-minutes."]}}